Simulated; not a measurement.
{"reaction": "AlH2F → AlH2 + F", "what": "Loss of F from fluorodihydridoaluminium as a radical, in the gas", "about": "Each species is calculated as one uncharged molecule in vacuum, in its lowest form found, whatever its form in a real solid, liquid or vapour. Molecules are chosen to fill series, and some have never been made.", "series": ["Loss of F from MH2F as a radical, in the gas", "Loss of X from AlH2X as a radical, in the gas", "Loss of F from AlFZ2 as a radical, in the gas", "Loss of F from AlFₙH₃₋ₙ as a radical, in the gas"], "method": {"program": "The DFT code, in Gaussian basis sets, with all electrons and scalar relativity (X2C).", "structures": "Shapes, conformers and spins were searched with the learned potential OrbMol-v2. The lowest few of each spin were then relaxed in PBE0-D3(BJ), which also gave the harmonic vibrations. That used x2c-TZVPPall on C and H, and the energies' basis on other atoms.", "energies": "Single points on those structures, each with a search for lower electronic states, in x2c-TZVPPall (quadruple zeta from K on) with added diffuse functions, and with no counterpoise correction. Open shells are unrestricted, and so is a singlet where that lowers it. Each species has the spin that is lowest in ωB97M-V, which is the main method. ωB97M(2) is a double hybrid.", "CCSD(T)": "On restricted Hartree–Fock orbitals, in x2c-TZVPPall, plus MP2's change on going to x2c-QZVPPall with added diffuse functions. Hf to Hg instead have cc-pwCVTZ-PP and cc-pwCVQZ-PP, with core potentials. The valence is correlated, with any shells just under it, and the rest is frozen. It isn't extrapolated to a complete basis.", "thermal_terms": "An ideal gas at 1 bar, of rigid rotors with PBE0-D3(BJ)'s unscaled harmonic vibrations. The entropy of modes under about 100 cm⁻¹ is damped by Grimme's formula. Only one conformer counts, so entropies and free energies of floppy molecules are rough. All the methods share these terms, and the spin–orbit shift.", "charges_and_bond_orders": "Intrinsic charges and spin populations come from the DFT code's own form of intrinsic atomic orbitals, and bond orders are Wiberg–Mayer indices in similar orbitals.", "spin_orbit_coupling": "Only degenerate radicals' first-order lowering is counted, from their PBE0 orbitals, or for a free atom from the DFT code's built-in PBE atom."}, "check_against_measurements": "This reaction counts as unchecked, as the check had too few cases like it. On 36 measured main-group bond enthalpies (nearly all to H, halogens or alkyls, and none of them to Ga or In), ωB97M-V is off by a mean of 10 kJ/mol (3.1%), and passes the marks that were set beforehand.", "check_of_the_search": "Of 139 random reactions that were searched again, with 2.5 times the effort and other random starts, 0 of 263 species and 2 of 32 saddles came out over 4 kJ/mol lower. The largest fall in a barrier was 41 kJ/mol (13%). The reaction enthalpies moved by a mean of 0.1 kJ/mol (0.04%). That leaves out 1 whose repeat hadn't ended.", "products_less_reactants": {"enthalpy_at_298_K_kJ_per_mol": {"ωB97M-V": 664.6, "PBE0-D3(BJ)": 634.7, "r²SCAN-D4": 646.9, "ωB97M(2)": 658.9, "CCSD(T)": 663.0}, "agreement": "The 5 values agree on its sign. They span 30 kJ/mol, or 4% of ωB97M-V's.", "its_parts_kJ_per_mol": {"ωB97M-V electronic energy": 674.4, "spin–orbit shift": -1.7, "PBE0-D3(BJ) zero-point energy": -13.6, "heating to 298 K": 5.4}, "PBE0-D3(BJ)_entropy_at_298_K_J_per_mol_K": 131, "ωB97M-V_Gibbs_energy_at_1_bar_kJ_per_mol": {"298 K": 625, "500 K": 598, "700 K": 571}, "D3(BJ)_dispersion's_part_of_PBE0's_value_kJ_per_mol": 0.8}, "the_broken_bond_in_PBE0-D3(BJ)": {"ligand": "F", "distances_Å": {"Al–F": 1.651}, "bond_order": 0.66, "relaxed_force_constant_N_per_m": 451, "ligand's_intrinsic_charge_e": -0.61, "ligand's_Bader_charge_e": -0.88, "electronic_energy_to_part_the_unrelaxed_fragments_kJ_per_mol": 647, "their_relaxation_afterwards_kJ_per_mol": {"the rest": -3, "the ligand": 0}}, "ceilings_on_the_rate": {"method": "A rough ceiling, as no path was searched: the equilibrium constant, times the rate at which the two products would rejoin if every collision of hard spheres 5 Å across did so, and at most kT/h. A barrier to rejoining, a change of spin or the need to line up makes the real rate lower, perhaps by powers of ten. It's the forward rate alone, in the high-pressure limit, so a small molecule at a reactor's pressure can be far slower, and a surface far faster. The rates aren't checked against measurements, and an error of 10 kJ/mol changes one 8-fold at 300 °C. The methods share their entropies, whose error can be tenfold too, and isn't in the spread.", "200 °C": {"log10_of_the_rate_per_s": {"ωB97M-V": -56.4, "PBE0-D3(BJ)": -53.1, "r²SCAN-D4": -54.5, "ωB97M(2)": -55.8, "CCSD(T)": -56.2}, "spread_across_methods_in_powers_of_ten": 3.3, "in_ωB97M-V": {"set_by": "the products' parting", "ΔH_kJ_per_mol": 666, "log10_of_the_prefactor_of_exp(−ΔH/RT)_per_s": 17.1}}, "300 °C": {"log10_of_the_rate_per_s": {"ωB97M-V": -43.6, "PBE0-D3(BJ)": -40.9, "r²SCAN-D4": -42.0, "ωB97M(2)": -43.1, "CCSD(T)": -43.5}, "spread_across_methods_in_powers_of_ten": 2.7, "in_ωB97M-V": {"set_by": "the products' parting", "ΔH_kJ_per_mol": 666, "log10_of_the_prefactor_of_exp(−ΔH/RT)_per_s": 17.1}}, "400 °C": {"log10_of_the_rate_per_s": {"ωB97M-V": -34.6, "PBE0-D3(BJ)": -32.3, "r²SCAN-D4": -33.3, "ωB97M(2)": -34.2, "CCSD(T)": -34.5}, "spread_across_methods_in_powers_of_ten": 2.3, "in_ωB97M-V": {"set_by": "the products' parting", "ΔH_kJ_per_mol": 667, "log10_of_the_prefactor_of_exp(−ΔH/RT)_per_s": 17.1}}}, "species": [{"species": "AlH2F", "name": "fluorodihydridoaluminium", "formula": "H2AlF", "spin": "singlet", "starts_relaxed": {"by the learned potential": 16, "by DFT, until clearly higher": 3}, "in_PBE0-D3(BJ)": {"bonds_to_the_centre": [{"ligand": "H", "count": 2, "distances_Å": {"Al–H": 1.574}, "bond_order": 0.9, "relaxed_force_constant_N_per_m": 221, "ligand's_intrinsic_charge_e": -0.25}, {"ligand": "F", "count": 1, "distances_Å": {"Al–F": 1.651}, "bond_order": 0.66, "relaxed_force_constant_N_per_m": 451, "ligand's_intrinsic_charge_e": -0.61}], "angles_degrees": {"F–Al–H": [117], "H–Al–H": [126]}, "centre's_charge_e": {"intrinsic": 1.11, "Bader": 2.33}, "dipole_moment_D": 1.42, "highest_filled_level_eV": -8.81, "orbital_gap_eV": 7.37, "zero_point_energy_kJ_per_mol": 40.1, "entropy_at_298_K_J_per_mol_K": 241, "strongest_harmonic_infrared_bands_[cm⁻¹,km/mol]": [[548, 113], [623, 262], [762, 57], [838, 222], [1971, 240]], "atoms_Å": "Al 0.000 0.000 0.000; H 0.404 -1.022 -1.126; H -0.039 1.567 -0.140; F -0.423 -0.630 1.466"}}, {"species": "AlH2", "name": "aluminium dihydride", "formula": "H2Al", "spin": "doublet", "⟨S²⟩_in_ωB97M-V": 0.751, "starts_relaxed": {"by the learned potential": 8, "by DFT, until clearly higher": 3}, "in_PBE0-D3(BJ)": {"bonds_to_the_centre": [{"ligand": "H", "count": 2, "distances_Å": {"Al–H": 1.601}, "bond_order": 0.94, "relaxed_force_constant_N_per_m": 193, "ligand's_intrinsic_charge_e": -0.22}], "angles_degrees": {"H–Al–H": [118]}, "centre's_charge_e": {"intrinsic": 0.43, "Bader": 1.45}, "centre's_intrinsic_spin_population": 0.88, "dipole_moment_D": 0.42, "highest_filled_level_eV": -5.61, "orbital_gap_eV": 3.4, "zero_point_energy_kJ_per_mol": 26.5, "entropy_at_298_K_J_per_mol_K": 214, "strongest_harmonic_infrared_bands_[cm⁻¹,km/mol]": [[760, 200], [1815, 93], [1857, 324]], "atoms_Å": "Al 0.000 0.000 0.000; H -0.313 0.909 1.281; H 1.532 -0.259 -0.386"}}, {"species": "F", "name": "fluorine atom", "formula": "F", "smiles": "[F]", "spin": "doublet", "⟨S²⟩_in_ωB97M-V": 0.752}], "run_times": ["search over shapes, conformers and spins, with the learned potential OrbMol-v2, 2 runs (3 to 4 atoms): 13 to 14 s each on 4 vCPUs (AMD EPYC).", "PBE0-D3(BJ) relaxations and vibrations, in the DFT code, 3 runs (1 to 4 atoms): 4 to 37 s each on 4 vCPUs (AMD EPYC).", "single points in four functionals, with PBE0's charges and bond orders, in the DFT code, 3 runs (1 to 4 atoms): 3 to 16 s each on 4 vCPUs (AMD EPYC).", "CCSD(T) in a triple-zeta basis, and MP2 in a quadruple-zeta one, in the DFT code, 3 runs (1 to 4 atoms): 4 to 10 s each on 4 vCPUs (AMD EPYC).", "PBE0-D3(BJ) single points of the two unrelaxed fragments, in the DFT code (3 atoms): 6 s on 4 vCPUs (AMD EPYC)."]}